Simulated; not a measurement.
{"formula": "KWSbO6", "space_group": "Ima2", "property": "spin–orbit splittings at the band edges", "method": {"name": "r²SCAN with spin–orbit coupling", "program": "dft", "known_error": "In our tests on 11 semiconductors with no atom heavier than tellurium, r²SCAN's split-off energies were typically 5% under the measured ones (in Carrier and Wei, arXiv:cond-mat/0403409), while its gaps are usually too narrow, and its spin splittings have had only one test against measurement (Sakano et al., arXiv:1205.3005)."}, "notes": ["The bands, and so the gap, were made self-consistent with spin–orbit coupling, with no atom moved.", "Coordinates of k are in the reciprocal axes of the conventional cell.", "The remaining notes are on the crystal's structure and ground state.", "In a wide-gap oxide of Ti, V, Nb, Ta, Mo or W, the gap in r²SCAN is typically 0 to 15% below the measured edge of absorption, by our tests."], "caution": "The crystal's structure or ground state is in some doubt; see the notes after the results.", "structure": {"cell": {"a": 7.19, "b": 10.099, "c": 7.54}, "sites": [["K", "4b", 0.25, 0.156, 0], ["W", "4b", 0.25, 0.7384, 0.1762], ["Sb", "4a", 0, 0, 0.3936], ["O", "4b", 0.25, 0.0778, 0.3867], ["O", "4b", 0.25, 0.6804, 0.3969], ["O", "8c", 0.0645, 0.629, 0.706], ["O", "8c", 0.0631, 0.6286, 0.0805]], "relaxed_in": "r²SCAN", "starting_structure": "a calculated one from the Materials Project"}, "values": {"r²SCAN_gap_without_the_coupling_eV": 3.43, "r²SCAN_gap_with_the_coupling_eV": 3.42, "valence_top_at": "near k = (0.55, 0, 0.01)", "conduction_bottom_at": "near k = (0.07, 0, 0.03)", "valence_spin_splitting_meV": 1, "conduction_spin_splitting_meV": 30, "conduction_spin_splitting_coefficient_α_eV_Å": 0.25}, "ground_state": {"method": "r²SCAN", "program": "dft", "energy_above_hull_meV_per_atom": 0, "magnetic_order": "none"}, "notes_on_the_results": {"notes": ["Without the coupling, neither edge is a threefold level that lies clear of the other bands, so no split-off energy is given.", "Spins at the valence edge: the band's two branches lie within 1 meV of each other. The edge is a valley away from the k-points at which time reversal makes them meet, so it has no linear coefficient.", "Spins at the conduction edge: the band's two branches lie 30 meV apart. The edge lies 0.065 Å⁻¹ from Γ, where time reversal makes them meet, and 6.6 meV lower than the band there. Near Γ they part by 2αk, with a linear coefficient α of 0.25 eV Å along [1 0 0], 0.19 along [0 1 0], and next to nothing at right angles to both. The spins turn the opposite way to k as k goes round the point, in Dresselhaus's pattern. Their component along any one axis makes up at most 64% of their squared length, with each direction of k weighted by its splitting squared. Rashba's pattern makes up 2% of the spins' squared length, with the same weights.", "The remaining notes are on the crystal's structure and ground state.", "The crystal's relaxation moved far from the starting structure."]}, "run_times": {"this_property": ["r²SCAN+SOC single point with band energies (18 atoms, 45 k-points, with a search for the band edges over many further k-points): 42 s on 16 vCPUs (AMD EPYC)."]}}